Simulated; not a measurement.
{"formula": "SrSe3", "space_group": "P2_1", "property": "Bader charges", "method": {"name": "r²SCAN+rVV10, with Bader's analysis of the density", "program": "our DFT code", "known_error": "In our tests on over 100 crystals, our DFT code's and VASP's mean charges of an element differed by 0.01 e in the median, and by about 0.3 e at most, in perchlorates, where our DFT code's match a calculation with all the electrons."}, "notes": ["Sites are numbered by element in the order of the structure's list, and are given only where an element's atoms differ by 0.05 e or more.", "A Bader charge is not an oxidation state: in a salt it's usually smaller, and in an alloy it also counts how the atoms share the space.", "Our own script averages the atoms' charges, and gives any maximum of the density on a bond between two like atoms of a non-metal or metalloid to those atoms.", "The remaining notes are on the crystal's structure and ground state.", "The gap in r²SCAN+rVV10 is typically 20 to 30% too narrow, by our tests."], "structure": {"cell": {"a": 5.739, "b": 5.745, "c": 7.279, "beta": 108.02}, "sites": [["Sr", "2a", 0.1733, 0, 0.35], ["Se", "2a", 0.2617, 0.4942, 0.4906], ["Se", "2a", 0.2699, 0.3081, 0.0061], ["Se", "2a", 0.4873, 0.1462, 0.7989]], "relaxed_in": "r²SCAN+rVV10", "starting_structure": "a calculated one from the Alexandria database"}, "values": {"mean_charges_e": {"Sr": 1.5, "Se": -0.5}, "charges_of_unlike_sites_e": {"Se1": -1.08, "Se2": -0.38, "Se3": -0.04}, "mean_basin_volumes_Å3": {"Sr": 19.1, "Se": 31.7}}, "ground_state": {"method": "r²SCAN+rVV10", "program": "our DFT code", "energy_above_hull_meV_per_atom": 91, "magnetic_order": "none"}, "notes_on_the_results": {"notes": ["The remaining notes are on the crystal's structure and ground state.", "Another structure of this formula, one built by analogy with a form of BaSe₃, in space group P-42_1m, lies 59 meV per atom below the crystal."]}, "run_times": {"this_property": ["Our DFT code, r²SCAN+rVV10 single point with Bader charges (8 atoms, 160 k-points): 55 s on 4 vCPUs (Intel Xeon)."]}}